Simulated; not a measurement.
{"formula": "KZn3(CO3)4", "space_group": "R32", "property": "plasma frequency and Fermi velocity", "method": {"name": "r²SCAN", "program": "The DFT code and BoltzTraP2 26.3.1", "known_error": "In our tests on 28 metals, its plasma frequencies missed the measured ones by 13% in the median and were mostly too high, most of all in the magnets Fe and FeSn, at 1.7 and 2.6 times the measured."}, "notes": ["BoltzTraP2 interpolated the bands from 314 irreducible k-points. The sums over the Fermi surface are at 300 K, without spin–orbit coupling. The plasma frequency is Drude's, unscreened. All electrons are taken to have one mean free path λ, which isn't calculated. Correlations that make electrons heavier are left out.", "These are the figures of the magnetic order that is given, and can change much with that order.", "The remaining notes are on the crystal's structure and ground state.", "Without a U, r²SCAN can turn an insulating oxide or halide with moments into a metal.", "r²SCAN can give a metal moments that are too large, or that the real one lacks, and can choose the wrong order."], "caution": "The crystal's structure or ground state is in some doubt; see the notes after the results.", "values": {"plasma_frequency_eV": 1.21, "rms_fermi_velocity_1e5_m_per_s": 1.44, "resistivity_times_mean_free_path_1e-16_ohm_m2": 50.1, "lowest_plasma_frequency_eV": 0.76, "highest_plasma_frequency_eV": 1.39, "resistivity_times_mean_free_path_along_best_axis_1e-16_ohm_m2": 39.7, "resistivity_times_mean_free_path_along_worst_axis_1e-16_ohm_m2": 106, "spin_polarisation_of_current_percent": -100}, "structure": {"cell": {"a": 9.552, "c": 8.119}, "sites": [["K", "3a", 0, 0, 0], ["Zn", "9d", 0.5425, 0, 0], ["C", "3b", 0, 0, 0.5], ["C", "9e", 0.4567, 0, 0.5], ["O", "9e", 0.5933, 0, 0.5], ["O", "9e", 0.8656, 0, 0.5], ["O", "18f", 0.0042, 0.2074, 0.2041]], "relaxed_in": "r²SCAN", "starting_structure": "a calculated one from the Alexandria database"}, "ground_state": {"method": "r²SCAN", "program": "dft", "energy_above_hull_meV_per_atom": 62, "magnetic_order": "ferromagnetic", "kind_of_order_is_decided_in_this_method": false}, "notes_on_the_results": {"notes": ["The plasma frequency is 1.39 eV in the ab plane and 0.76 along c, with a root mean square of 1.21.", "The resistivity times λ is 39.7 × 10⁻¹⁶ Ω m² in the ab plane and 106 along c, with a harmonic mean of 50.1.", "The mean plasma frequency is 0.02 eV for the majority spin and 1.21 eV for the minority spin, which add in squares. In these sums the two spins have 0.00 and 0.29 states per eV and atom. With one relaxation time, the current's spin polarisation is 100%, in favour of the minority spin.", "The remaining notes are on the crystal's structure and ground state.", "The magnetic order is undecided, since the lowest states are too close to rank with confidence.", "The ground state's Fermi level lies about 0.2 eV below a gap of about 4.8 eV, with 1 hole between them for every 20 atoms. A functional without exact exchange, or a high symmetry, can spread out a carrier that the real crystal traps."]}, "run_times": {"this_property": ["r²SCAN single point with band energies, 5 runs (20 atoms, 448 k-points, spin-polarised): from 53 s (bands at 52 k-points) to 2.4 min (bands at 314 k-points) on 16 vCPUs (Intel Xeon), summing to 8.2 min.", "BoltzTraP2, band interpolation and Boltzmann transport, 3 runs (20 atoms, 7 bands): from 3 s (52 irreducible k-points) to 4 s (314 irreducible k-points) on 4 vCPUs (AMD EPYC), summing to 10 s.", "Together these used 2.2 vCPU-hours."]}}